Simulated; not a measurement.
{"series": "Capture at the levels of Ta_i in α-Al₂O₃", "what_changes": "the charge", "about": "These values are gathered from the members' own records, and the series may have further members that aren't given here. A pair of members is compared in the methods that have both. The methods disagree on it if two put it in opposite orders, each by more than any stated margin, and it's otherwise too close to tell if one is within that margin. Signs are counted likewise. A percentage is null where the mean size is within the margin. Agreement between methods doesn't show that they're right.", "quantities": [{"quantity": "the level above the valence band, in eV", "methods_and_checks": ["DFT, in supercells of 120 to 224 sites, with the screened hybrid HSE06, r²SCAN with 1/ε∞ of exact exchange (DD-r²SCAN), the middle-range hybrid HISS and plain r²SCAN. Each has its own band edges and its own curves, along the line between the two charges' minima. A small v is a vacancy. HSE06's levels passed their lab check, missing 55 measured ones, mostly in Si, Ge and GaN, by 0.13 eV on average (10% of the gap), while HISS's and r²SCAN's failed it. HSE06's differences within a host missed by 0.14 eV, nearly their own mean size, its only three in oxides were about 0.4 eV too shallow, and no gate oxide or silicon nitride was checked."], "members": [{"member": "(+4/+3)", "note": "Its own record has further notes. The search for starts, in HSE06 or r²SCAN, met a state well under its own lowest Ta_i(+4), at this charge or another, in which the host had rearranged further or another defect had formed. That state wasn't taken as a start.", "HSE06": 3.65, "DD-r²SCAN": 4.82, "HISS": 4.36, "r²SCAN": 2.85}, {"member": "(+2/+1)", "note": "+2 is never the stable charge.", "HSE06": 5.22, "DD-r²SCAN": 6.29, "HISS": 5.97, "r²SCAN": 4.4}, {"member": "(+1/0)", "HSE06": 6.98, "DD-r²SCAN": 8.3, "HISS": 7.87, "r²SCAN": 6.17}, {"member": "(0/-1)", "note": "-1 is never the stable charge. Its own record has further notes.", "HSE06": 7.31, "DD-r²SCAN": 8.38, "HISS": 8.01, "r²SCAN": 6.56}], "agreement": {"margin": 0.03, "all methods": {"on_each_member's_sign": {"disagree": 0}, "on_each_pair's_order": {"agree": 6, "disagree": 0}}, "DD-r²SCAN against HSE06": {"on_each_member's_sign": {"disagree": 0}, "on_each_pair's_order": {"agree": 6, "disagree": 0}, "mean_difference": 1.16, "mean_absolute_difference_as_percent_of_the_mean_size": 20.0, "mean_absolute_difference_in_changes_between_members_as_percent_of_their_mean_size": 6.7}, "HISS against HSE06": {"on_each_member's_sign": {"disagree": 0}, "on_each_pair's_order": {"agree": 6, "disagree": 0}, "mean_difference": 0.763, "mean_absolute_difference_as_percent_of_the_mean_size": 13.2, "mean_absolute_difference_in_changes_between_members_as_percent_of_their_mean_size": 4.8}, "r²SCAN against HSE06": {"on_each_member's_sign": {"disagree": 0}, "on_each_pair's_order": {"agree": 6, "disagree": 0}, "mean_difference": -0.795, "mean_absolute_difference_as_percent_of_the_mean_size": 13.7, "mean_absolute_difference_in_changes_between_members_as_percent_of_their_mean_size": 1.7}}}, {"quantity": "the mean of the two charges' relaxation energies, in eV", "methods_and_checks": ["DFT, in supercells of 120 to 224 sites, with the screened hybrid HSE06, r²SCAN with 1/ε∞ of exact exchange (DD-r²SCAN), the middle-range hybrid HISS and plain r²SCAN. Each has its own band edges and its own curves, along the line between the two charges' minima. A small v is a vacancy. These missed their lab check: 20 in HSE06, mostly in GaN, were too large by 0.17 eV on average (53% of their mean), as an offset and not a factor, though changes within a host were good to 28%."], "members": [{"member": "(+4/+3)", "note": "Its own record has further notes.", "HSE06": 1.95, "DD-r²SCAN": 2.06, "HISS": 2.07, "r²SCAN": 1.88}, {"member": "(+2/+1)", "note": "+2 is never the stable charge.", "HSE06": 1.1, "DD-r²SCAN": 1.16, "HISS": 1.16, "r²SCAN": 1.09}, {"member": "(+1/0)", "HSE06": 1.53, "DD-r²SCAN": 1.59, "HISS": 1.59, "r²SCAN": 1.5}, {"member": "(0/-1)", "note": "-1 is never the stable charge. Its own record has further notes. HSE06's, DD-r²SCAN's, HISS's and r²SCAN's rest on an extended curve.", "HSE06": 2.34, "DD-r²SCAN": 2.5, "HISS": 2.44, "r²SCAN": 2.26}], "agreement": {"margin": 0.03, "all methods": {"on_each_member's_sign": {"disagree": 0}, "on_each_pair's_order": {"agree": 6, "disagree": 0}}, "DD-r²SCAN against HSE06": {"on_each_member's_sign": {"disagree": 0}, "on_each_pair's_order": {"agree": 6, "disagree": 0}, "mean_difference": 0.0975, "mean_absolute_difference_as_percent_of_the_mean_size": 5.6, "mean_absolute_difference_in_changes_between_members_as_percent_of_their_mean_size": 8.5}, "HISS against HSE06": {"on_each_member's_sign": {"disagree": 0}, "on_each_pair's_order": {"agree": 6, "disagree": 0}, "mean_difference": 0.085, "mean_absolute_difference_as_percent_of_the_mean_size": 4.9, "mean_absolute_difference_in_changes_between_members_as_percent_of_their_mean_size": 5.3}, "r²SCAN against HSE06": {"on_each_member's_sign": {"disagree": 0}, "on_each_pair's_order": {"agree": 6, "disagree": 0}, "mean_difference": -0.0475, "mean_absolute_difference_as_percent_of_the_mean_size": 2.7, "mean_absolute_difference_in_changes_between_members_as_percent_of_their_mean_size": 6.0}}}, {"quantity": "the classical barrier to capturing an electron, in eV, where the level is in the gap and the curves give one under 2.5", "methods_and_checks": ["DFT, in supercells of 120 to 224 sites, with the screened hybrid HSE06, r²SCAN with 1/ε∞ of exact exchange (DD-r²SCAN), the middle-range hybrid HISS and plain r²SCAN. Each has its own band edges and its own curves, along the line between the two charges' minima. A small v is a vacancy. These missed their lab check: half of 16 in HSE06 were 0.12 to 2.3 eV where the measured activation energy is under 0.09, so a high one doesn't show that the real capture is slow."], "members": [{"member": "(+4/+3)", "note": "Its own record has further notes."}, {"member": "(+2/+1)", "note": "+2 is never the stable charge."}, {"member": "(+1/0)", "note": "DD-r²SCAN's and HISS's rest on an extended curve.", "HSE06": 0.01, "HISS": 0.04, "r²SCAN": 0.06}, {"member": "(0/-1)", "note": "-1 is never the stable charge. Its own record has further notes. HSE06's, DD-r²SCAN's, HISS's and r²SCAN's rest on an extended curve."}]}]}